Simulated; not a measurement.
{"material": "Zr on 3C-SiC(001)", "family": "contacts to silicon carbide", "design": {"semiconductor": "3C-SiC", "face": "(001)", "contact": "Zr"}, "name": "Zr on 3C-SiC(001)", "semiconductor": "3C-SiC", "semiconductor_face": "(001)", "contact": "Zr", "contact_structure": "hcp", "contact_space_group": "P6_3/mmc", "spin": "none, so any magnetic order is left out", "terminating_element": null, "segregated_element": null, "method": "Periodic cells of alternating semiconductor and contact, each with two interfaces and its own orientation of the contact, which takes the strain. The learned potential PET-MAD chose each cell's endings and arrangement. Our DFT code then relaxed all but the semiconductor's middle in r²SCAN (PAW, 480 eV). A barrier joins r²SCAN's Fermi level to the bulk's HSE06 band edges through the electrostatic potential in that middle, with spin–orbit coupling in the valence edge. It and the interface energy are means of the cell's two interfaces. The interface energy is against the bulk semiconductor and the strained contact, whose strain energy is the learned potential's, at the chemical potentials given, which are in the middle of any range that is left free, and against the pure element for any added atoms. That with no reservoir has each cell at the potentials that favour it least, of those that the two crystals allow. A relaxation has settled once its forces are under 0.12 eV/Å and the next step promises under 0.03 eV, or once they are under 0.35 eV/Å and two steps have gained under 0.03 eV.", "check_against_measurements": {"summary": "This method failed its comparison with measurements on such contacts. Against 8 published barriers of cleanly laid or reacted contacts on bare 6H-SiC, it was 0.39 eV off (root mean square), and 0.18 eV too high on average. Seven more, on oxygen-covered 3C-SiC, were 0.71 eV too low. Over all 15, the difference between two contacts was 0.51 eV off, which is worse than the 0.41 eV of predicting none, and had the right sign in only 12 of 23 pairs that differ by 0.2 eV or more. Most compounds, and interface energies, are unchecked. The calculated gaps are 0.11 to 0.14 eV under the measured ones in Hara's thesis (Kyoto University). So these values are this method's, and aren't known to be a real contact's.", "properties": {}}, "notes": ["every interface is clean and at 0 K; the search lets the outer 3 to 4 Å of each crystal mix, which for a reactive metal can take up most or all of the contact, as that may be only 11 Å thick", "the search is short and can miss the lowest arrangement, and the barriers have no image lowering or band bending", "the k-mesh is shifted to leave out the zone's centre, so states at a band's very edge aren't sampled; a negative barrier means that the Fermi level lies in the band, and its size is rough", "VASP supplied the band edges' small steps from the k-mesh to the true extrema, and the spin–orbit shift"], "electron_barrier_eV": 0.29, "hole_barrier_eV": 1.93, "hse06_band_gap_eV": 2.22, "interface_energy_J_per_m2": 0.67, "interface_energy_with_no_reservoir_J_per_m2": 1.03, "values_are": "means over the cells", "cells_without_a_result": 0, "barrier_standard_error_eV": 0.19, "barrier_standard_error_is": "from the 0.27 eV by which such a contact's cells usually scatter", "chemical_potentials_against_the_elements_eV": {"Si": -0.36, "C": -0.36, "Zr": 0.0}, "cells": [{"contact_face": "(10-11)", "contact_strains_percent": [1.9, -2.3], "area_angstrom2": 75.8, "formula": "C82Si72Zr48", "electron_barrier_eV": 0.25, "hole_barrier_eV": 1.97, "interface_energy_J_per_m2": 0.7, "rough_electron_barriers_at_the_semiconductors_upper_and_lower_faces_from_the_field_in_its_middle_eV": [0.16, 0.34], "k_mesh": [4, 2, 1], "largest_force_eV_per_angstrom": 0.08, "relaxation_settled": true, "thickest_mixed_layer_angstrom": 0.4, "contact_atoms": 48, "contact_atoms_over_3.6_angstrom_from_the_semiconductors": 30, "structure_from_the_learned_potential": {"lattice_angstrom": [[-6.157, 0.0, 0.0], [-3.079, -12.314, 0.0], [-0.038, -5.353, 35.0]], "species": ["Zr", "Zr", "Zr", "Zr", "Zr", "Zr", "Zr", "Zr", "C", "C", "Zr", "Zr", "Zr", "Zr", "Zr", "Zr", "Zr", "Zr", "C", "C", "C", "C", "C", "C", "C", "C", "Si", "Si", "Si", "Si", "Si", "Si", "Si", "Si", "C", "C", "C", "C", "C", "C", "C", "C", "Si", "Si", "Si", "Si", "Si", "Si", "Si", "Si", "C", "C", "C", "C", "C", "C", "C", "C", "Si", "Si", "Si", "Si", "Si", "Si", "Si", "Si", "C", "C", "C", "C", "C", "C", "C", "C", "Si", "Si", "Si", "Si", "Si", "Si", "Si", "Si", "C", "C", "C", "C", "C", "C", "C", "C", "Si", "Si", "Si", "Si", "Si", "Si", "Si", "Si", "C", "C", "C", "C", "C", "C", "C", "C", "Si", "Si", "Si", "Si", "Si", "Si", "Si", "Si", "C", "C", "C", "C", "C", "C", "C", "C", "Si", "Si", "Si", "Si", "Si", "Si", "Si", "Si", "C", "C", "C", "C", "C", "C", "C", "C", "Si", "Si", "Si", "Si", "Si", "Si", "Si", "Si", "C", "C", "C", "C", "C", "C", "C", "C", "Si", "Si", "Si", "Si", "Si", "Si", "Si", "Si", "C", "C", "C", "C", "C", "C", "C", "C", "Zr", "Zr", "Zr", "Zr", "Zr", "Zr", "Zr", "Zr", "Zr", "Zr", "Zr", "Zr", "Zr", "Zr", "Zr", "Zr", "Zr", "Zr", "Zr", "Zr", "Zr", "Zr", "Zr", "Zr", "Zr", "Zr", "Zr", "Zr", "Zr", "Zr", "Zr", "Zr"], "cartesian_positions_angstrom": [[-6.545, -6.288, -13.419], [-5.933, -9.401, -13.422], [-3.489, -5.847, -13.242], [-7.803, -12.077, -13.241], [-4.614, -2.871, -13.196], [-2.879, -9.026, -13.228], [-1.627, 0.009, -13.034], [-1.516, -3.299, -13.0], [-4.649, -12.238, -10.811], [-1.518, -3.15, -10.793], [-4.639, -7.702, -10.851], [-7.706, -7.671, -10.798], [-3.129, -1.553, -10.588], [-6.11, -1.516, -10.597], [-6.222, -10.639, -10.525], [-6.08, -4.751, -10.543], [-3.11, -10.613, -10.52], [-3.065, -4.754, -10.444], [-7.705, -12.292, -9.4], [-4.611, -3.097, -9.383], [-1.555, -0.02, -9.346], [-1.52, -3.062, -9.334], [-4.646, -9.327, -9.307], [-7.672, -6.053, -9.287], [-4.6, -6.101, -9.272], [-7.722, -9.288, -9.278], [-6.231, -12.291, -8.183], [-6.175, -9.224, -8.187], [-9.174, -12.294, -8.183], [-6.14, -6.16, -8.181], [-6.082, -3.094, -8.174], [-3.136, -3.088, -8.167], [-3.098, -9.227, -8.184], [-3.067, -6.17, -8.167], [-3.085, -1.532, -7.095], [-6.15, -1.535, -7.098], [-6.158, -7.694, -7.086], [-3.081, -7.699, -7.083], [-6.168, -10.772, -7.066], [-3.086, -10.774, -7.065], [-3.073, -4.614, -7.058], [-6.146, -4.614, -7.06], [-1.538, -1.536, -6.003], [-4.621, -7.697, -5.991], [-7.696, -7.697, -5.992], [-4.625, -10.782, -5.989], [-1.531, -4.608, -5.985], [-4.618, -1.535, -5.984], [-7.702, -10.774, -5.982], [-4.613, -4.615, -5.976], [-7.698, -9.233, -4.902], [-1.539, -6.155, -4.905], [-1.538, -3.069, -4.905], [-4.619, -9.237, -4.905], [-4.618, -6.159, -4.901], [-4.617, -3.073, -4.899], [-4.619, -0.001, -4.899], [-1.54, -0.005, -4.905], [-6.157, -12.314, -3.81], [-6.157, -9.236, -3.81], [-6.157, -6.157, -3.81], [-3.079, -12.314, -3.81], [-3.079, -9.236, -3.81], [-3.079, -6.157, -3.81], [-3.079, -3.079, -3.81], [-6.157, -3.079, -3.81], [-6.157, -10.775, -2.721], [-6.157, -7.696, -2.721], [-6.157, -4.618, -2.721], [-3.079, -10.775, -2.721], [-3.079, -7.696, -2.721], [-3.079, -4.618, -2.721], [-3.079, -1.539, -2.721], [-6.157, -1.539, -2.721], [-1.539, -1.539, -1.633], [-4.618, -10.775, -1.633], [-4.618, -7.696, -1.633], [-4.618, -1.539, -1.633], [-7.696, -10.775, -1.633], [-7.696, -7.696, -1.633], [-1.539, -4.618, -1.633], [-4.618, -4.618, -1.633], [-1.539, 0.0, -0.544], [-4.618, -9.236, -0.544], [-4.618, -6.157, -0.544], [-4.618, 0.0, -0.544], [-7.696, -9.236, -0.544], [-1.539, -6.157, -0.544], [-1.539, -3.079, -0.544], [-4.618, -3.079, -0.544], [-6.157, -3.079, 0.544], [-3.079, -12.314, 0.544], [-3.079, -9.236, 0.544], [-3.079, -3.079, 0.544], [-6.157, -12.314, 0.544], [-6.157, -9.236, 0.544], [-6.157, -6.157, 0.544], [-3.079, -6.157, 0.544], [-6.157, -1.539, 1.633], [-3.079, -10.775, 1.633], [-3.079, -7.696, 1.633], [-3.079, -1.539, 1.633], [-6.157, -10.775, 1.633], [-6.157, -7.696, 1.633], [-6.157, -4.618, 1.633], [-3.079, -4.618, 1.633], [-4.618, -4.618, 2.721], [-4.618, -1.539, 2.721], [-7.696, -10.775, 2.721], [-1.539, -4.618, 2.721], [-1.539, -1.539, 2.721], [-4.618, -10.775, 2.721], [-4.618, -7.696, 2.721], [-7.696, -7.696, 2.721], [-4.618, -3.079, 3.81], [-7.696, -12.314, 3.81], [-7.696, -9.236, 3.81], [-1.539, -3.079, 3.81], [-4.618, -12.314, 3.81], [-4.618, -9.236, 3.81], [-4.618, -6.157, 3.81], [-1.539, -6.157, 3.81], [-3.078, -6.159, 4.892], [-3.078, -3.08, 4.901], [-6.156, -12.316, 4.901], [-6.158, -6.159, 4.891], [-6.158, -3.08, 4.9], [-3.078, -12.316, 4.901], [-3.077, -9.238, 4.901], [-6.156, -9.239, 4.901], [-6.156, -7.691, 5.984], [-3.076, -7.692, 5.985], [-6.161, -4.627, 5.984], [-3.08, -4.627, 5.985], [-6.159, -1.541, 5.996], [-3.075, -10.778, 5.997], [-3.08, -1.54, 5.997], [-6.154, -10.778, 5.997], [-4.622, -4.634, 7.064], [-4.616, -7.691, 7.065], [-7.693, -7.69, 7.069], [-1.542, -4.631, 7.071], [-4.621, -1.54, 7.085], [-7.692, -10.779, 7.089], [-4.613, -10.782, 7.087], [-1.541, -1.544, 7.089], [-4.63, -3.104, 8.141], [-4.608, -9.22, 8.145], [-7.683, -9.219, 8.152], [-1.552, -3.102, 8.155], [-7.696, -12.317, 8.189], [-4.621, -6.163, 8.171], [-1.539, -6.16, 8.177], [-4.614, -12.32, 8.19], [-3.106, -3.116, 9.244], [-3.07, -9.21, 9.24], [-6.158, -3.112, 9.243], [-6.135, -9.209, 9.249], [-3.076, -0.004, 9.283], [-3.084, -6.16, 9.273], [-6.153, -6.162, 9.281], [-6.154, -0.005, 9.296], [-3.103, -1.603, 10.396], [-6.144, -10.717, 10.4], [-3.067, -10.717, 10.399], [-6.172, -1.604, 10.4], [-3.065, -7.705, 10.46], [-3.097, -4.617, 10.47], [-6.174, -4.615, 10.468], [-6.148, -7.705, 10.479], [-1.572, -3.008, 11.514], [-4.562, -9.35, 11.606], [-7.66, -9.328, 11.544], [-4.615, -6.154, 11.617], [-1.551, -6.176, 11.59], [-4.659, -2.961, 11.626], [-3.092, -0.008, 11.962], [-3.087, -12.321, 12.004], [-6.28, -4.853, 14.124], [-5.987, -7.949, 14.178], [-1.318, -1.888, 14.325], [-4.824, -11.03, 14.34], [-3.294, -4.35, 14.314], [-2.93, -7.461, 14.309], [-7.968, -10.446, 14.465], [-4.434, -1.307, 14.478], [-4.039, -9.315, 16.677], [-4.736, -6.28, 16.625], [-0.14, -0.088, 16.68], [-5.564, -3.242, 16.657], [-7.185, -8.512, 16.926], [-1.683, -5.506, 16.76], [-6.349, -11.64, 16.938], [-2.549, -2.404, 16.972], [-8.416, -10.472, 19.141], [-3.048, -7.371, 19.297], [-4.594, -1.28, 19.161], [-3.76, -4.387, 19.067], [-5.407, -9.667, 19.362], [-6.139, -6.638, 19.392], [-1.548, -0.501, 19.401], [-6.905, -3.613, 19.371]]}, "structure_relaxed_in_r2scan": {"lattice_angstrom": [[-6.157, 0.0, 0.0], [-3.079, -12.314, 0.0], [-0.201, -5.337, 35.016]], "species": ["Zr", "Zr", "Zr", "Zr", "Zr", "Zr", "Zr", "Zr", "C", "C", "Zr", "Zr", "Zr", "Zr", "Zr", "Zr", "Zr", "Zr", "C", "C", "C", "C", "C", "C", "C", "C", "Si", "Si", "Si", "Si", "Si", "Si", "Si", "Si", "C", "C", "C", "C", "C", "C", "C", "C", "Si", "Si", "Si", "Si", "Si", "Si", "Si", "Si", "C", "C", "C", "C", "C", "C", "C", "C", "Si", "Si", "Si", "Si", "Si", "Si", "Si", "Si", "C", "C", "C", "C", "C", "C", "C", "C", "Si", "Si", "Si", "Si", "Si", "Si", "Si", "Si", "C", "C", "C", "C", "C", "C", "C", "C", "Si", "Si", "Si", "Si", "Si", "Si", "Si", "Si", "C", "C", "C", "C", "C", "C", "C", "C", "Si", "Si", "Si", "Si", "Si", "Si", "Si", "Si", "C", "C", "C", "C", "C", "C", "C", "C", "Si", "Si", "Si", "Si", "Si", "Si", "Si", "Si", "C", "C", "C", "C", "C", "C", "C", "C", "Si", "Si", "Si", "Si", "Si", "Si", "Si", "Si", "C", "C", "C", "C", "C", "C", "C", "C", "Si", "Si", "Si", "Si", "Si", "Si", "Si", "Si", "C", "C", "C", "C", "C", "C", "C", "C", "Zr", "Zr", "Zr", "Zr", "Zr", "Zr", "Zr", "Zr", "Zr", "Zr", "Zr", "Zr", "Zr", "Zr", "Zr", "Zr", "Zr", "Zr", "Zr", "Zr", "Zr", "Zr", "Zr", "Zr", "Zr", "Zr", "Zr", "Zr", "Zr", "Zr", "Zr", "Zr"], "cartesian_positions_angstrom": [[-6.693, -6.388, -13.478], [-5.949, -9.429, -13.449], [-3.688, -5.62, -13.272], [-7.868, -11.891, -13.314], [-4.489, -2.583, -13.259], [-2.895, -8.821, -13.239], [-1.673, 0.008, -13.038], [-1.422, -3.34, -13.028], [-4.646, -12.217, -10.832], [-1.488, -3.179, -10.809], [-4.642, -7.664, -10.908], [-7.687, -7.702, -10.826], [-3.091, -1.562, -10.596], [-6.092, -1.513, -10.61], [-6.222, -10.647, -10.525], [-6.052, -4.772, -10.574], [-3.132, -10.595, -10.53], [-3.038, -4.751, -10.481], [-7.711, -12.283, -9.411], [-4.597, -3.12, -9.41], [-1.557, -0.013, -9.359], [-1.502, -3.07, -9.34], [-4.651, -9.325, -9.325], [-7.661, -6.068, -9.31], [-4.599, -6.134, -9.269], [-7.725, -9.27, -9.274], [-6.226, -12.306, -8.193], [-6.176, -9.221, -8.183], [-9.191, -12.307, -8.194], [-6.135, -6.165, -8.181], [-6.084, -3.097, -8.192], [-3.117, -3.088, -8.188], [-3.102, -9.224, -8.18], [-3.066, -6.176, -8.174], [-3.086, -1.538, -7.093], [-6.146, -1.541, -7.097], [-6.158, -7.696, -7.082], [-3.08, -7.7, -7.079], [-6.169, -10.778, -7.073], [-3.089, -10.78, -7.074], [-3.068, -4.616, -7.067], [-6.141, -4.616, -7.064], [-1.537, -1.54, -5.999], [-4.621, -7.696, -5.992], [-7.695, -7.7, -5.993], [-4.626, -10.783, -5.992], [-1.529, -4.612, -5.99], [-4.618, -1.54, -5.98], [-7.704, -10.776, -5.986], [-4.609, -4.618, -5.981], [-7.698, -9.236, -4.899], [-1.538, -6.158, -4.903], [-1.538, -3.073, -4.901], [-4.619, -9.238, -4.903], [-4.616, -6.16, -4.897], [-4.616, -3.076, -4.895], [-4.619, -0.001, -4.897], [-1.54, -0.006, -4.902], [-6.157, -12.314, -3.81], [-6.157, -9.236, -3.81], [-6.157, -6.157, -3.81], [-3.079, -12.314, -3.81], [-3.079, -9.236, -3.81], [-3.079, -6.157, -3.81], [-3.079, -3.079, -3.81], [-6.157, -3.079, -3.81], [-6.157, -10.775, -2.721], [-6.157, -7.696, -2.721], [-6.157, -4.618, -2.721], [-3.079, -10.775, -2.721], [-3.079, -7.696, -2.721], [-3.079, -4.618, -2.721], [-3.079, -1.539, -2.721], [-6.157, -1.539, -2.721], [-1.539, -1.539, -1.633], [-4.618, -10.775, -1.633], [-4.618, -7.696, -1.633], [-4.618, -1.539, -1.633], [-7.696, -10.775, -1.633], [-7.696, -7.696, -1.633], [-1.539, -4.618, -1.633], [-4.618, -4.618, -1.633], [-1.539, 0.0, -0.544], [-4.618, -9.236, -0.544], [-4.618, -6.157, -0.544], [-4.618, 0.0, -0.544], [-7.696, -9.236, -0.544], [-1.539, -6.157, -0.544], [-1.539, -3.079, -0.544], [-4.618, -3.079, -0.544], [-6.157, -3.079, 0.544], [-3.079, -12.314, 0.544], [-3.079, -9.236, 0.544], [-3.079, -3.079, 0.544], [-6.157, -12.314, 0.544], [-6.157, -9.236, 0.544], [-6.157, -6.157, 0.544], [-3.079, -6.157, 0.544], [-6.157, -1.539, 1.633], [-3.079, -10.775, 1.633], [-3.079, -7.696, 1.633], [-3.079, -1.539, 1.633], [-6.157, -10.775, 1.633], [-6.157, -7.696, 1.633], [-6.157, -4.618, 1.633], [-3.079, -4.618, 1.633], [-4.618, -4.618, 2.721], [-4.618, -1.539, 2.721], [-7.696, -10.775, 2.721], [-1.539, -4.618, 2.721], [-1.539, -1.539, 2.721], [-4.618, -10.775, 2.721], [-4.618, -7.696, 2.721], [-7.696, -7.696, 2.721], [-4.618, -3.079, 3.81], [-7.696, -12.314, 3.81], [-7.696, -9.236, 3.81], [-1.539, -3.079, 3.81], [-4.618, -12.314, 3.81], [-4.618, -9.236, 3.81], [-4.618, -6.157, 3.81], [-1.539, -6.157, 3.81], [-3.076, -6.158, 4.893], [-3.078, -3.076, 4.904], [-6.156, -12.315, 4.902], [-6.159, -6.157, 4.892], [-6.158, -3.076, 4.903], [-3.079, -12.314, 4.903], [-3.077, -9.238, 4.903], [-6.156, -9.238, 4.902], [-6.153, -7.689, 5.984], [-3.071, -7.689, 5.986], [-6.163, -4.626, 5.985], [-3.076, -4.627, 5.987], [-6.161, -1.537, 5.997], [-3.074, -10.777, 5.996], [-3.077, -1.537, 5.998], [-6.152, -10.778, 5.995], [-4.621, -4.631, 7.059], [-4.612, -7.69, 7.064], [-7.687, -7.692, 7.074], [-1.54, -4.624, 7.082], [-4.619, -1.526, 7.084], [-7.689, -10.782, 7.089], [-4.612, -10.787, 7.088], [-1.541, -1.534, 7.1], [-4.631, -3.1, 8.123], [-4.599, -9.218, 8.139], [-7.673, -9.222, 8.151], [-1.552, -3.094, 8.167], [-7.694, -12.311, 8.191], [-4.615, -6.161, 8.173], [-1.532, -6.161, 8.189], [-4.614, -12.314, 8.2], [-3.135, -3.105, 9.236], [-3.064, -9.222, 9.236], [-6.135, -3.095, 9.24], [-6.119, -9.218, 9.242], [-3.079, 0.0, 9.3], [-3.082, -6.167, 9.28], [-6.142, -6.149, 9.292], [-6.149, -0.0, 9.307], [-3.124, -1.597, 10.395], [-6.122, -10.717, 10.406], [-3.052, -10.718, 10.402], [-6.165, -1.595, 10.397], [-3.055, -7.715, 10.459], [-3.098, -4.618, 10.47], [-6.166, -4.603, 10.468], [-6.134, -7.712, 10.489], [-1.606, -2.98, 11.401], [-4.52, -9.398, 11.61], [-7.622, -9.322, 11.496], [-4.598, -6.179, 11.65], [-1.535, -6.16, 11.581], [-4.699, -2.95, 11.727], [-3.098, -0.015, 11.99], [-3.064, -12.342, 12.047], [-6.273, -4.962, 14.116], [-5.86, -8.012, 14.185], [-1.177, -1.993, 14.246], [-4.878, -11.163, 14.336], [-3.326, -4.289, 14.421], [-2.848, -7.353, 14.319], [-8.012, -10.37, 14.465], [-4.299, -1.189, 14.567], [-4.115, -9.289, 16.622], [-4.746, -6.264, 16.598], [-0.177, -0.041, 16.65], [-5.57, -3.208, 16.6], [-7.26, -8.467, 16.918], [-1.72, -5.435, 16.876], [-6.413, -11.564, 17.024], [-2.557, -2.36, 16.979], [-8.562, -10.471, 19.115], [-3.118, -7.399, 19.173], [-4.703, -1.313, 19.07], [-3.818, -4.416, 19.028], [-5.57, -9.633, 19.414], [-6.282, -6.629, 19.417], [-1.674, -0.486, 19.421], [-6.988, -3.58, 19.4]]}}, {"contact_face": "(10-11)", "contact_strains_percent": [2.6, -3.0], "area_angstrom2": 56.9, "formula": "C67Si60Zr36", "electron_barrier_eV": 0.33, "hole_barrier_eV": 1.89, "interface_energy_J_per_m2": 0.64, "rough_electron_barriers_at_the_semiconductors_upper_and_lower_faces_from_the_field_in_its_middle_eV": [0.26, 0.4], "k_mesh": [6, 4, 1], "largest_force_eV_per_angstrom": 0.079, "relaxation_settled": true, "thickest_mixed_layer_angstrom": 0.3, "contact_atoms": 36, "contact_atoms_over_3.6_angstrom_from_the_semiconductors": 23, "structure_from_the_learned_potential": {"lattice_angstrom": [[-6.157, 0.0, 0.0], [-3.079, -9.236, 0.0], [3.227, 2.729, 37.303]], "species": ["Zr", "Zr", "Zr", "Zr", "Zr", "Zr", "Zr", "Zr", "C", "Zr", "Zr", "Zr", "Zr", "C", "C", "C", "C", "C", "C", "Si", "Si", "Si", "Si", "Si", "Si", "C", "C", "C", "C", "C", "C", "Si", "Si", "Si", "Si", "Si", "Si", "C", "C", "C", "C", "C", "C", "Si", "Si", "Si", "Si", "Si", "Si", "C", "C", "C", "C", "C", "C", "Si", "Si", "Si", "Si", "Si", "Si", "C", "C", "C", "C", "C", "C", "Si", "Si", "Si", "Si", "Si", "Si", "C", "C", "C", "C", "C", "C", "Si", "Si", "Si", "Si", "Si", "Si", "C", "C", "C", "C", "C", "C", "Si", "Si", "Si", "Si", "Si", "Si", "C", "C", "C", "C", "C", "C", "Si", "Si", "Si", "Si", "Si", "Si", "C", "C", "C", "C", "C", "C", "Si", "Si", "Si", "Si", "Si", "Si", "C", "C", "C", "C", "C", "C", "Si", "Si", "Si", "Si", "Si", "Si", "C", "C", "C", "C", "C", "C", "Zr", "Zr", "Zr", "Zr", "Zr", "Zr", "Zr", "Zr", "Zr", "Zr", "Zr", "Zr", "Zr", "Zr", "Zr", "Zr", "Zr", "Zr", "Zr", "Zr", "Zr", "Zr", "Zr", "Zr"], "cartesian_positions_angstrom": [[-7.096, -5.044, -15.609], [-1.829, -1.927, -15.597], [-6.082, -8.089, -15.594], [-4.942, -1.317, -15.45], [-4.066, -4.385, -15.456], [-3.012, -7.556, -15.117], [-6.143, -3.069, -13.026], [-3.082, -3.083, -12.956], [-3.088, -7.678, -12.936], [-1.515, -0.133, -12.753], [-7.71, -6.03, -12.649], [-4.564, -0.056, -12.664], [-4.697, -6.06, -12.698], [-6.157, -7.683, -11.596], [-6.139, -1.436, -11.501], [-3.09, -7.695, -11.49], [-3.102, -4.726, -11.477], [-6.178, -4.676, -11.466], [-3.056, -1.458, -11.468], [-4.607, -1.539, -10.374], [-1.522, -1.527, -10.375], [-4.634, -4.613, -10.369], [-1.552, -4.606, -10.358], [-4.688, -7.694, -10.351], [-7.628, -7.694, -10.34], [-1.539, -3.066, -9.279], [-4.62, -3.073, -9.279], [-4.619, -9.226, -9.246], [-4.609, 0.004, -9.246], [-4.631, -6.157, -9.244], [-7.695, -6.156, -9.242], [-3.079, -3.072, -8.182], [-6.157, -3.072, -8.18], [-3.085, -6.164, -8.169], [-9.234, -9.221, -8.169], [-6.153, -9.23, -8.157], [-6.159, -6.156, -8.155], [-3.08, -4.612, -7.093], [-6.157, -1.534, -7.09], [-6.158, -4.607, -7.084], [-3.079, -1.541, -7.083], [-3.079, -7.693, -7.073], [-6.158, -7.694, -7.069], [-1.542, -4.613, -5.994], [-4.617, -4.613, -5.994], [-4.619, -1.538, -5.992], [-1.538, -1.539, -5.992], [-7.698, -7.694, -5.985], [-4.618, -7.694, -5.985], [-1.54, -3.077, -4.902], [-1.539, -0.0, -4.901], [-4.618, -3.077, -4.902], [-4.619, 0.0, -4.9], [-7.697, -6.152, -4.901], [-4.618, -6.152, -4.901], [-6.157, -6.157, -3.81], [-6.157, -3.079, -3.81], [-3.079, -6.157, -3.81], [-3.079, -3.079, -3.81], [-3.079, 0.0, -3.81], [0.0, 0.0, -3.81], [-6.157, -4.618, -2.721], [-6.157, -1.539, -2.721], [-3.079, -4.618, -2.721], [-3.079, -1.539, -2.721], [-6.157, -7.696, -2.721], [-3.079, -7.696, -2.721], [-4.618, -7.696, -1.633], [-4.618, -4.618, -1.633], [-7.696, -7.696, -1.633], [-1.539, -4.618, -1.633], [-1.539, -1.539, -1.633], [-4.618, -1.539, -1.633], [-4.618, -6.157, -0.544], [-4.618, -3.079, -0.544], [-7.696, -6.157, -0.544], [-1.539, -3.079, -0.544], [-1.539, 0.0, -0.544], [-4.618, 0.0, -0.544], [-3.079, -9.236, 0.544], [-3.079, -6.157, 0.544], [-6.157, -9.236, 0.544], [-6.157, -6.157, 0.544], [-6.157, -3.079, 0.544], [-3.079, -3.079, 0.544], [-3.079, -7.696, 1.633], [-3.079, -4.618, 1.633], [-6.157, -7.696, 1.633], [-6.157, -4.618, 1.633], [-6.157, -1.539, 1.633], [-3.079, -1.539, 1.633], [-4.618, -1.539, 2.721], [-7.696, -7.696, 2.721], [-1.539, -1.539, 2.721], [-4.618, -7.696, 2.721], [-4.618, -4.618, 2.721], [-1.539, -4.618, 2.721], [-7.696, -9.236, 3.81], [-7.696, -6.157, 3.81], [-4.618, -9.236, 3.81], [-4.618, -6.157, 3.81], [-4.618, -3.079, 3.81], [-1.539, -3.079, 3.81], [-3.078, -3.08, 4.902], [-6.157, -9.242, 4.897], [-6.157, -3.08, 4.902], [-3.078, -9.241, 4.897], [-3.078, -6.155, 4.898], [-6.157, -6.155, 4.897], [-6.159, -7.698, 5.974], [-3.077, -7.699, 5.975], [-6.158, -4.618, 5.998], [-6.156, -1.542, 5.999], [-3.078, -4.617, 5.999], [-3.078, -1.544, 5.999], [-4.618, -7.701, 7.048], [-7.696, -7.698, 7.057], [-4.619, -4.618, 7.088], [-1.537, -1.548, 7.09], [-4.616, -1.544, 7.093], [-1.539, -4.621, 7.094], [-4.624, -6.181, 8.144], [-7.691, -9.219, 8.155], [-4.614, -9.221, 8.146], [-7.7, -6.179, 8.16], [-4.619, -3.082, 8.195], [-1.534, -3.084, 8.197], [-3.099, -6.195, 9.249], [-3.081, -9.211, 9.246], [-6.144, -9.21, 9.253], [-6.147, -6.188, 9.254], [-3.076, -3.082, 9.286], [-6.154, -3.084, 9.308], [-3.101, -4.685, 10.403], [-3.069, -1.478, 10.406], [-6.147, -1.48, 10.412], [-6.168, -4.683, 10.416], [-3.082, -7.704, 10.476], [-6.159, -7.698, 10.482], [-7.715, -6.095, 11.525], [-1.507, -0.084, 11.611], [-4.609, -0.089, 11.556], [-4.639, -6.061, 11.65], [-3.092, -3.087, 11.957], [-6.169, -3.085, 12.02], [-6.154, -7.882, 14.142], [-1.84, -1.804, 14.337], [-7.425, -4.969, 14.346], [-3.144, -7.466, 14.346], [-4.389, -4.34, 14.501], [-4.977, -1.168, 14.522], [-6.363, -3.099, 16.7], [-1.323, 0.002, 16.655], [-5.39, -6.213, 16.702], [-3.361, -2.389, 17.015], [-7.531, -8.447, 16.934], [-2.415, -5.424, 17.048], [-4.614, -4.268, 19.24], [-5.644, -1.167, 19.146], [-3.541, -7.35, 19.171], [-1.594, -3.503, 19.518], [-2.655, -0.404, 19.477], [-6.707, -6.562, 19.495]]}, "structure_relaxed_in_r2scan": {"lattice_angstrom": [[-6.157, 0.0, 0.0], [-3.079, -9.236, 0.0], [3.077, 2.775, 37.314]], "species": ["Zr", "Zr", "Zr", "Zr", "Zr", "Zr", "Zr", "Zr", "C", "Zr", "Zr", "Zr", "Zr", "C", "C", "C", "C", "C", "C", "Si", "Si", "Si", "Si", "Si", "Si", "C", "C", "C", "C", "C", "C", "Si", "Si", "Si", "Si", "Si", "Si", "C", "C", "C", "C", "C", "C", "Si", "Si", "Si", "Si", "Si", "Si", "C", "C", "C", "C", "C", "C", "Si", "Si", "Si", "Si", "Si", "Si", "C", "C", "C", "C", "C", "C", "Si", "Si", "Si", "Si", "Si", "Si", "C", "C", "C", "C", "C", "C", "Si", "Si", "Si", "Si", "Si", "Si", "C", "C", "C", "C", "C", "C", "Si", "Si", "Si", "Si", "Si", "Si", "C", "C", "C", "C", "C", "C", "Si", "Si", "Si", "Si", "Si", "Si", "C", "C", "C", "C", "C", "C", "Si", "Si", "Si", "Si", "Si", "Si", "C", "C", "C", "C", "C", "C", "Si", "Si", "Si", "Si", "Si", "Si", "C", "C", "C", "C", "C", "C", "Zr", "Zr", "Zr", "Zr", "Zr", "Zr", "Zr", "Zr", "Zr", "Zr", "Zr", "Zr", "Zr", "Zr", "Zr", "Zr", "Zr", "Zr", "Zr", "Zr", "Zr", "Zr", "Zr", "Zr"], "cartesian_positions_angstrom": [[-7.022, -5.121, -15.666], [-1.817, -1.909, -15.622], [-6.107, -8.163, -15.646], [-4.912, -1.316, -15.441], [-3.996, -4.355, -15.457], [-3.055, -7.575, -15.088], [-6.157, -3.1, -13.088], [-3.088, -3.052, -12.995], [-3.082, -7.677, -12.936], [-1.528, -0.134, -12.746], [-7.723, -6.018, -12.69], [-4.601, -0.057, -12.645], [-4.688, -6.038, -12.753], [-6.163, -7.683, -11.614], [-6.149, -1.442, -11.521], [-3.089, -7.703, -11.475], [-3.103, -4.728, -11.511], [-6.167, -4.658, -11.471], [-3.063, -1.469, -11.468], [-4.614, -1.547, -10.366], [-1.529, -1.534, -10.373], [-4.636, -4.618, -10.376], [-1.542, -4.608, -10.367], [-4.681, -7.695, -10.359], [-7.646, -7.687, -10.347], [-1.542, -3.073, -9.28], [-4.619, -3.081, -9.279], [-4.624, -9.228, -9.248], [-4.611, 0.005, -9.249], [-4.63, -6.16, -9.249], [-7.694, -6.154, -9.244], [-3.081, -3.075, -8.184], [-6.158, -3.079, -8.184], [-3.085, -6.164, -8.169], [-9.237, -9.222, -8.169], [-6.156, -9.234, -8.158], [-6.159, -6.156, -8.156], [-3.08, -4.614, -7.09], [-6.158, -1.539, -7.091], [-6.159, -4.61, -7.082], [-3.079, -1.544, -7.083], [-3.079, -7.694, -7.07], [-6.158, -7.695, -7.068], [-1.541, -4.615, -5.993], [-4.618, -4.614, -5.993], [-4.62, -1.54, -5.994], [-1.539, -1.54, -5.994], [-7.697, -7.696, -5.985], [-4.618, -7.696, -5.985], [-1.54, -3.078, -4.901], [-1.539, -0.002, -4.9], [-4.618, -3.078, -4.901], [-4.619, -0.002, -4.9], [-7.697, -6.154, -4.9], [-4.618, -6.154, -4.9], [-6.157, -6.157, -3.81], [-6.157, -3.079, -3.81], [-3.079, -6.157, -3.81], [-3.079, -3.079, -3.81], [-3.079, 0.0, -3.81], [0.0, 0.0, -3.81], [-6.157, -4.618, -2.721], [-6.157, -1.539, -2.721], [-3.079, -4.618, -2.721], [-3.079, -1.539, -2.721], [-6.157, -7.696, -2.721], [-3.079, -7.696, -2.721], [-4.618, -7.696, -1.633], [-4.618, -4.618, -1.633], [-7.696, -7.696, -1.633], [-1.539, -4.618, -1.633], [-1.539, -1.539, -1.633], [-4.618, -1.539, -1.633], [-4.618, -6.157, -0.544], [-4.618, -3.079, -0.544], [-7.696, -6.157, -0.544], [-1.539, -3.079, -0.544], [-1.539, 0.0, -0.544], [-4.618, 0.0, -0.544], [-3.079, -9.236, 0.544], [-3.079, -6.157, 0.544], [-6.157, -9.236, 0.544], [-6.157, -6.157, 0.544], [-6.157, -3.079, 0.544], [-3.079, -3.079, 0.544], [-3.079, -7.696, 1.633], [-3.079, -4.618, 1.633], [-6.157, -7.696, 1.633], [-6.157, -4.618, 1.633], [-6.157, -1.539, 1.633], [-3.079, -1.539, 1.633], [-4.618, -1.539, 2.721], [-7.696, -7.696, 2.721], [-1.539, -1.539, 2.721], [-4.618, -7.696, 2.721], [-4.618, -4.618, 2.721], [-1.539, -4.618, 2.721], [-7.696, -9.236, 3.81], [-7.696, -6.157, 3.81], [-4.618, -9.236, 3.81], [-4.618, -6.157, 3.81], [-4.618, -3.079, 3.81], [-1.539, -3.079, 3.81], [-3.077, -3.08, 4.904], [-6.158, -9.242, 4.898], [-6.157, -3.079, 4.905], [-3.077, -9.242, 4.899], [-3.077, -6.153, 4.899], [-6.158, -6.153, 4.899], [-6.159, -7.698, 5.972], [-3.074, -7.698, 5.974], [-6.158, -4.616, 6.0], [-6.156, -1.543, 6.0], [-3.076, -4.617, 6.0], [-3.076, -1.544, 5.999], [-4.617, -7.706, 7.043], [-7.693, -7.697, 7.06], [-4.616, -4.608, 7.089], [-1.538, -1.55, 7.096], [-4.614, -1.547, 7.094], [-1.538, -4.614, 7.102], [-4.623, -6.183, 8.13], [-7.686, -9.219, 8.153], [-4.611, -9.22, 8.147], [-7.698, -6.177, 8.168], [-4.615, -3.079, 8.199], [-1.536, -3.081, 8.207], [-3.117, -6.194, 9.24], [-3.071, -9.223, 9.246], [-6.142, -9.213, 9.252], [-6.128, -6.177, 9.248], [-3.079, -3.079, 9.308], [-6.149, -3.081, 9.315], [-3.111, -4.693, 10.406], [-3.055, -1.473, 10.42], [-6.139, -1.483, 10.416], [-6.154, -4.678, 10.416], [-3.08, -7.713, 10.466], [-6.15, -7.693, 10.488], [-7.74, -6.083, 11.433], [-1.461, -0.124, 11.603], [-4.56, -0.083, 11.565], [-4.666, -6.054, 11.709], [-3.089, -3.105, 11.991], [-6.145, -3.094, 12.049], [-6.08, -7.992, 14.136], [-1.933, -1.889, 14.342], [-7.279, -5.025, 14.284], [-3.108, -7.393, 14.393], [-4.241, -4.264, 14.568], [-5.1, -1.127, 14.566], [-6.388, -3.122, 16.696], [-1.319, 0.021, 16.645], [-5.4, -6.205, 16.618], [-3.381, -2.326, 17.085], [-7.54, -8.427, 16.963], [-2.437, -5.39, 17.059], [-4.734, -4.25, 19.234], [-5.724, -1.163, 19.081], [-3.558, -7.361, 19.144], [-1.699, -3.471, 19.516], [-2.746, -0.346, 19.517], [-6.716, -6.552, 19.512]]}}], "notes_on_the_results": {"notes": ["the search could add or remove atoms at the chemical potentials given, as if from a reservoir, and the interface energy includes what that gained; had the two crystals been their only source, with pure elements left over, the same cells would give 1.03 J/m², or less if those elements reacted in turn"]}, "run_times": ["structure search with the learned potential PET-MAD, 2 runs (163 to 202 atoms): 734 to 736 s each on 16 vCPUs (AMD EPYC).", "r²SCAN relaxation in our DFT code, 2 runs (163 to 202 atoms): 125 to 223 s each on 16 vCPUs (Intel Xeon).", "r²SCAN single point in our DFT code (202 atoms): 447 s on 16 vCPUs (AMD EPYC).", "r²SCAN single point in our DFT code (163 atoms): 172 s on 16 vCPUs (Intel Xeon)."]}